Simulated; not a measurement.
{"formula": "C9H8N12O8", "space_group": "P-1", "property": "relaxed structure and formation energy", "method": {"name": "r²SCAN+rVV10", "program": "dft", "known_error": "On molecular and organic crystals with hydrogen in our tests, none with a Hubbard U, it put 14 formation energies 0.1 eV per atom below their measured enthalpies, and made volumes 5% too small, on average. Its competing phases and elements may have used any of our builds. Put on one zero, their energies agreed within 0.13 meV per atom in nine of ten, but about one magnetic run in fifty ended in another state."}, "notes": ["The hull is built from a list of measured and predicted phases of these elements, in the same method. Most of those were relaxed by a learned potential and then loosely by DFT, which in a few left the potential's cell as it was.", "The formation energy leaves out zero-point energy, which matters with so much hydrogen, and in our tests those of compounds rich in N–H bonds lay 0.06 to 0.19 eV per atom below their measured enthalpies.", "The cohesive energy is relative to free atoms, and not to free molecules.", "An organic compound can lie far above the hull and still keep, since its bonds change only over high barriers.", "The groups are judged by their atoms' distances, and leave out bonds to metals.", "A label such as C1 counts that element's sites, in the structure's order.", "The formation energy is relative to graphite, H₂ molecules, O₂ molecules and N₂ molecules.", "Our list of phases has no other structure of this formula, so none was compared.", "In a crystal of molecules, the gap in r²SCAN+rVV10 was typically 35 to 45% narrower than by G₀W₀ in our tests."], "values": {"formation_energy_eV_per_atom": -0.045, "energy_above_hull_meV_per_atom": 575, "cohesive_energy_eV_per_atom": 4.6, "band_gap_eV": 2.02, "gap_is_direct": false, "least_direct_gap_eV": 2.04, "density_g_per_cm3": 1.83, "volume_Å3_per_atom": 10.13, "magnetic_order": "none", "covalent_groups_of_non_metals_per_formula_unit": {"C8H8N7O6": 1, "CN5O2": 1}, "dimensions_of_bonding": 0, "is_polar": false, "nearest_neighbours_Å": {"H–N": 1.01, "C–H": 1.08, "O–N": 1.21, "C–N": 1.29, "N–N": 1.32, "C–C": 1.38}, "neighbours": {"C1, C2 and C7": "2 C at 1.38 to 1.41 Å and 1 N at 1.46 to 1.47 Å", "C3": "3 N (2 at 1.33 and 1 at 1.44 Å)", "C4 and C5": "1 H at 1.08 Å and 2 C at 1.38 to 1.39 Å (C–C–C 117 to 118°)", "C6": "3 C (1 at 1.40, 1 at 1.41 and 1 at 1.46 Å)", "C8": "3 N (2 at 1.32 and 1 at 1.36 Å)", "C9": "1 H at 1.09 Å, 1 N at 1.29 Å and 1 C at 1.46 Å (N–C–C 116°)", "H1, H4 and H7": "1 C at 1.08 to 1.09 Å", "H2": "1 N at 1.01 Å, facing 1 N at 2.58 Å (N–H···N 164°)", "H3 and H5": "1 N at 1.03 to 1.04 Å, facing 1 N at 1.81 to 1.89 Å (N–H···N 161 to 172°)", "H6": "1 N at 1.02 Å, facing 1 N at 2.05 Å (N–H···N 165°)", "H8": "1 N at 1.01 Å, facing 1 O at 1.99 Å (N–H···O 166°)", "O1, O2, O3, O4, O5, O6, O7 and O8": "1 N at 1.21 to 1.23 Å", "N1, N2, N6 and N11": "2 O at 1.21 to 1.23 Å (124 to 125° apart) and 1 C at 1.44 to 1.47 Å", "N3, N4 and N12": "1 N at 1.32 to 1.33 Å and 1 C at 1.29 to 1.33 Å (N–N–C 103 to 117°)", "N5 and N10": "2 H at 1.01 to 1.03 Å (119 to 120° apart) and 1 C at 1.32 Å", "N7 and N8": "2 N at 1.32 to 1.33 Å (109 to 110° apart)", "N9": "1 H at 1.04 Å, 1 N at 1.33 Å and 1 C at 1.36 Å (N–N–C 119°)"}, "lowest_mixture_of_other_formulas": [{"formula": "C3H3O3N3", "space_group": "C2/c", "share_of_atoms": 0.865, "formation_energy_eV_per_atom": -0.711, "structure_is_from": "the Materials Project"}, {"formula": "N2", "space_group": "P4_2/mnm", "share_of_atoms": 0.108, "formation_energy_eV_per_atom": -0.047, "structure_is_from": "the Materials Project"}, {"formula": "C", "share_of_atoms": 0.027}], "energy_above_that_mixture_meV_per_atom": 575}, "structure": {"cell": {"a": 7.971, "b": 8.189, "c": 13.581, "alpha": 90.01, "beta": 103.09, "gamma": 118.91}, "sites": [["C", "2i", 0.0488, 0.3784, 0.1452], ["C", "2i", 0.0693, 0.7714, 0.0246], ["C", "2i", 0.0667, 0.0512, 0.3774], ["C", "2i", 0.1018, 0.6983, 0.9436], ["C", "2i", 0.1041, 0.2234, 0.9824], ["C", "2i", 0.2316, 0.3839, 0.158], ["C", "2i", 0.2499, 0.3031, 0.0729], ["C", "2i", 0.3528, 0.7343, 0.5908], ["C", "2i", 0.3838, 0.4472, 0.2545], ["H", "2i", 0.129, 0.1668, 0.9184], ["H", "2i", 0.1663, 0.5503, 0.4636], ["H", "2i", 0.1779, 0.7692, 0.4682], ["H", "2i", 0.2425, 0.7049, 0.9488], ["H", "2i", 0.3575, 0.4849, 0.5832], ["H", "2i", 0.3938, 0.9984, 0.6106], ["H", "2i", 0.424, 0.5748, 0.3011], ["H", "2i", 0.4575, 0.0558, 0.2945], ["O", "2i", 0.1281, 0.9916, 0.7825], ["O", "2i", 0.1412, 0.2371, 0.715], ["O", "2i", 0.1664, 0.6387, 0.7626], ["O", "2i", 0.1403, 0.5837, 0.2885], ["O", "2i", 0.2046, 0.9357, 0.1854], ["O", "2i", 0.3592, 0.8116, 0.1316], ["O", "2i", 0.4106, 0.5315, 0.9024], ["O", "2i", 0.4327, 0.1718, 0.0398], ["N", "2i", 0.0036, 0.4457, 0.2305], ["N", "2i", 0.0785, 0.0679, 0.7132], ["N", "2i", 0.118, 0.2296, 0.4012], ["N", "2i", 0.1622, 0.9897, 0.4466], ["N", "2i", 0.2151, 0.676, 0.5031], ["N", "2i", 0.2229, 0.8447, 0.1206], ["N", "2i", 0.2521, 0.2796, 0.49], ["N", "2i", 0.2795, 0.1367, 0.5173], ["N", "2i", 0.4108, 0.611, 0.6287], ["N", "2i", 0.4339, 0.9044, 0.6398], ["N", "2i", 0.4398, 0.3149, 0.072], ["N", "2i", 0.4556, 0.3384, 0.2815]], "relaxed_in": "r²SCAN+rVV10", "before_relaxation": {"source": "a measured one from the Crystallography Open Database", "space_group": "P-1", "cell": {"a": 8.066, "b": 8.312, "c": 13.919, "alpha": 90.69, "beta": 104.02, "gamma": 118.08}, "sites": [["C", "2i", 0.0532, 0.375, 0.147], ["C", "2i", 0.0686, 0.7667, 0.0203], ["C", "2i", 0.077, 0.0541, 0.3813], ["C", "2i", 0.0983, 0.6991, 0.9395], ["C", "2i", 0.1032, 0.2313, 0.9829], ["C", "2i", 0.2344, 0.3828, 0.1578], ["C", "2i", 0.2495, 0.3081, 0.0722], ["C", "2i", 0.3513, 0.731, 0.5904], ["C", "2i", 0.3915, 0.4469, 0.2528], ["H", "2i", 0.1195, 0.1799, 0.9269], ["H", "2i", 0.1679, 0.5624, 0.4727], ["H", "2i", 0.1776, 0.75, 0.476], ["H", "2i", 0.2196, 0.7035, 0.9433], ["H", "2i", 0.354, 0.4977, 0.5966], ["H", "2i", 0.3931, 0.9758, 0.614], ["H", "2i", 0.4448, 0.5652, 0.29], ["H", "2i", 0.481, 0.0698, 0.3026], ["O", "2i", 0.1094, 0.9859, 0.7783], ["O", "2i", 0.1223, 0.2273, 0.7154], ["O", "2i", 0.1513, 0.6361, 0.7597], ["O", "2i", 0.1533, 0.578, 0.2906], ["O", "2i", 0.2111, 0.93, 0.1804], ["O", "2i", 0.3604, 0.8058, 0.1244], ["O", "2i", 0.4144, 0.5333, 0.9005], ["O", "2i", 0.4289, 0.1752, 0.0393], ["N", "2i", 0.0151, 0.443, 0.2332], ["N", "2i", 0.0624, 0.0613, 0.7105], ["N", "2i", 0.124, 0.228, 0.4043], ["N", "2i", 0.167, 0.9903, 0.4496], ["N", "2i", 0.2175, 0.675, 0.5035], ["N", "2i", 0.2258, 0.8401, 0.1154], ["N", "2i", 0.2547, 0.2772, 0.495], ["N", "2i", 0.2813, 0.1361, 0.5221], ["N", "2i", 0.4072, 0.6101, 0.6285], ["N", "2i", 0.4297, 0.8972, 0.6393], ["N", "2i", 0.4366, 0.3177, 0.0715], ["N", "2i", 0.4517, 0.3336, 0.282]]}}, "measured": ["Measured at 173 K: a = 8.066 Å, b = 8.312 Å, c = 13.919 Å, α = 90.69°, β = 104.02° and γ = 118.08° (Wu et al., New J. Chem., 2015; COD 7054529). The relaxed volume is 5.1% smaller. In the measured cell, the relaxed fractional coordinates put every atom but H within 0.14 Å of its measured place, and every H within 0.29 Å. A measured place of H is often rough, above all where it was found with X-rays, which hardly see H and put it too near the atom that it is bonded to."], "notes_on_the_results": {"notes": ["DFT reaches this structure both by itself and after a learned potential has taken the relaxation's first steps. No distortion of lower symmetry was looked for, except any that an order of spins or orbitals brings, so the crystal may be unstable against one.", "Its volume ends 5% smaller than in the measured structure from which it began. The calculation leaves out thermal and zero-point expansion.", "The strongest bonds, judged by their lengths, form separate C₈H₈O₆N₇ and CO₂N₅ groups, and the shortest contact between those is H–N at 1.81 Å. Between atoms other than H it is O–N at 2.77 Å.", "No moments survive from a start with parallel spins.", "The band gap is indirect, from the zone-boundary point k = (0, 0, 0.5) to the zone-boundary point k = (0, 0.5, 0). The least direct gap lies at a point near k = (0.11, −0.4, 0.11). Here k is in the reciprocal axes of the conventional cell."]}, "run_times": {"relaxation_and_ground_state": ["The learned potential PET-MAD, first guess at the structure, which DFT may not use (74 atoms): 73 s on 4 vCPUs (AMD EPYC).", "r²SCAN+rVV10 single point, 2 runs (74 atoms, 18 k-points, spin-polarised): 33 to 41 s each on 16 vCPUs (Intel Xeon).", "r²SCAN+rVV10 relaxation, 3 runs (74 atoms): from 47 s (60 k-points, 2 steps) to 65 s (18 k-points, 16 steps) on 16 vCPUs (Intel Xeon), summing to 2.7 min.", "r²SCAN+rVV10 single point with band energies, 2 runs (74 atoms, 18 k-points): 45 s (bands at 95 k-points) and 48 s (bands at 60 k-points) on 16 vCPUs (Intel Xeon).", "Together these used 92 vCPU-minutes."]}}